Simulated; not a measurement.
{"formula": "Ca5CdO6", "space_group": "C2/m", "property": "effective masses", "method": {"name": "r²SCAN without spin–orbit coupling or phonons, as the bare bands' conductivity masses, averaged over each edge's carriers at 300 K", "program": "The DFT code and BoltzTraP2 26.3.1", "known_error": "In our tests against HSE06 with spin–orbit coupling, r²SCAN's mean masses were 8% off for the electrons of 12 semiconductors and 13% off for the holes of nine, which were mostly too light."}, "notes": ["A carrier's mass is the harmonic mean over directions.", "The distance to the next band is the least at one k-point, among the states within 0.1 eV of the edge.", "Coordinates of k are in the reciprocal axes of the conventional cell.", "The remaining notes are on the crystal's structure and ground state.", "The gap in r²SCAN is typically 20 to 30% too narrow, by our tests."], "structure": {"cell": {"a": 5.851, "b": 10.13, "c": 5.848, "beta": 109.49}, "sites": [["Ca", "2a", 0, 0, 0], ["Ca", "4g", 0, 0.3351, 0], ["Ca", "4h", 0, 0.167, 0.5], ["Cd", "2d", 0, 0.5, 0.5], ["O", "4i", 0.2477, 0, 0.7521], ["O", "8j", 0.248, 0.168, 0.248]], "relaxed_in": "r²SCAN", "starting_structure": "a calculated one from the Open Quantum Materials Database"}, "values": {"electron_mass_mₑ": 0.44, "electron_masses_by_direction_mₑ": {"at 10° from [10−1]": 0.42, "at 10° from [101]": 0.44, "along b": 0.45}, "electron_density_of_states_mass_mₑ": 0.43, "effective_density_of_conduction_states_at_300_K_per_cm3": 7e+18, "conduction_bottom_at": "Γ", "distance_to_the_next_conduction_band_eV": 2.32, "hole_mass_mₑ": 3.0, "hole_masses_by_direction_mₑ": {"at 3° from [10−1]": 1.8, "at 3° from [101]": 4.4, "along b": 4.8}, "hole_density_of_states_mass_mₑ": 13, "effective_density_of_valence_states_at_300_K_per_cm3": 1.1e+21, "valence_top_at": "zone-boundary point k = (0, 0, 0.5)", "distance_to_the_next_valence_band_eV": 0.0}, "ground_state": {"method": "r²SCAN", "program": "dft", "energy_above_hull_meV_per_atom": 0, "magnetic_order": "none"}, "run_times": {"this_property": ["r²SCAN single point with band energies, 2 runs (12 atoms, 4×4×4 k-mesh): 5 s (bands at 1 k-point) and 16 s (bands at 94 k-points) on 4 vCPUs (AMD EPYC).", "r²SCAN single point with band energies, 4 runs (12 atoms, 4×4×4 k-mesh): from 7 s (bands at 264 k-points) to 13 s (bands at 320 k-points) on 16 vCPUs (AMD EPYC), summing to 40 s.", "BoltzTraP2, band interpolation and Boltzmann transport (12 atoms, 6 bands, 621 irreducible k-points): 8 s on 4 vCPUs (AMD EPYC).", "Together these used 13 vCPU-minutes."]}}